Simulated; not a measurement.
{"formula": "LiMn3Ti2O10", "space_group": "P1", "property": "relaxed structure and formation energy", "method": {"name": "r²SCAN+U (U = 1.7 eV on Mn and 1.4 eV on Ti)", "program": "dft", "known_error": "On oxides and halides with a U in our tests, it missed measured formation enthalpies by 0.03 eV per atom and volumes by 1% on average. Its competing phases and elements may have used any of our builds. Put on one zero, their energies agreed within 0.13 meV per atom in nine of ten, but about one magnetic run in fifty ended in another state."}, "notes": ["A learned potential took the relaxation's first steps, and DFT finished it. No distortion of lower symmetry was looked for, except any that an order of spins or orbitals brings, so the crystal may be unstable against one.", "The hull is built from a list of measured and predicted phases of these elements, in the same method. Most of those were relaxed by a learned potential and then loosely by DFT, which in a few left the potential's cell as it was.", "The energies of the metals with a U, and of O₂, F₂ and Cl₂, each have a shift that is fitted to measured formation enthalpies.", "A label such as Mn1 counts that element's sites, in the structure's order.", "The formation energy is relative to bcc Li, Mn's fitted energy, Ti's fitted energy and O₂'s fitted energy.", "Our list of phases has no other structure of this formula, so none was compared.", "Its gap is called direct or indirect in the zone of the magnetic cell, which is twice as large as the crystal's primitive cell and folds its bands.", "In our tests on oxides, the gap in r²SCAN with a U missed measured ones by 0.5 eV on average, and was about as often too wide as too narrow.", "r²SCAN+U can choose the wrong magnetic order, or give one to a crystal that really has none."], "caution": "Some of these results are doubtful; see the notes after them.", "values": {"formation_energy_eV_per_atom": -2.414, "energy_above_hull_meV_per_atom": 78, "band_gap_eV": 2.25, "gap_is_direct": false, "least_direct_gap_eV": 2.32, "density_g_per_cm3": 3.98, "volume_Å3_per_atom": 11.15, "magnetic_order": "antiferromagnetic", "kind_of_order_is_decided_in_this_method": false, "net_moment_μB_per_formula_unit": 0.0, "dimensions_of_bonding": 3, "is_polar": true, "nearest_neighbours_Å": {"Ti–O": 1.8, "Mn–O": 1.82, "Li–O": 1.98}, "neighbours": {"Li": "4 O at 1.98 to 2.18 Å [LiO₄, with angles of 99 to 132°]", "Mn1 and Mn3": "6 O at 1.82 to 2.01 Å [MnO₆ octahedron, uneven bonds, angles 81 to 100°]", "Mn2": "6 O (4 at 1.89 to 1.96 and 2 at 2.23 to 2.26 Å) [MnO₆ octahedron, uneven bonds, angles 79 to 101°]", "Ti1 and Ti2": "6 O at 1.80 to 2.25 Å [TiO₆ octahedron, uneven bonds, angles 75 to 105°]", "O1 and O10": "1 Mn at 1.82 Å, 1 Ti at 1.85 to 1.86 Å and 1 Li at 1.98 to 2.01 Å", "O2 and O9": "3 Mn (2 at 1.89 to 1.93 and 1 at 2.23 to 2.26 Å, the nearest two 95 to 96° apart) and 1 Ti at 2.16 to 2.19 Å", "O3": "2 Mn at 1.86 and 1.89 Å and 1 Ti at 2.04 Å", "O4": "2 Ti at 1.85 and 1.87 Å and 1 Li at 1.99 Å", "O5 and O6": "3 Mn at 1.94 to 2.01 Å and 1 Ti at 2.18 to 2.25 Å", "O7": "2 Ti at 1.80 and 1.84 Å (97° apart)", "O8": "2 Mn at 1.89 and 1.92 Å, 1 Ti at 2.09 Å and 1 Li at 2.18 Å"}, "shortest_distances_of_other_pairs_Å": {"Ti–Ti": 2.73, "Mn–Mn": 2.82, "Mn–Ti": 2.9, "Li–Ti": 3.24, "Li–Mn": 3.47}, "lowest_mixture_of_other_formulas": [{"formula": "TiO2", "space_group": "I4_1/amd", "share_of_atoms": 0.375, "formation_energy_eV_per_atom": -3.301, "structure_is_from": "the Materials Project"}, {"formula": "Li5Mn7O16", "space_group": "Pnnm", "share_of_atoms": 0.35, "formation_energy_eV_per_atom": -2.078, "structure_is_from": "the Materials Project"}, {"formula": "Mn5O8", "space_group": "C2/m", "share_of_atoms": 0.163, "formation_energy_eV_per_atom": -1.976, "structure_is_from": "the Materials Project"}, {"formula": "MnO2", "space_group": "P4_2/mnm", "share_of_atoms": 0.113, "formation_energy_eV_per_atom": -1.836, "structure_is_from": "the Materials Project"}], "energy_above_that_mixture_meV_per_atom": 78}, "structure": {"cell": {"a": 4.947, "b": 5.011, "c": 7.866, "alpha": 73.42, "beta": 72.73, "gamma": 83.13}, "sites": [["Li", "1a", 0, 0, 0], ["Mn", "1a", 0.1807, 0.392, 0.5365], ["Mn", "1a", 0.4877, 0.8899, 0.4323], ["Mn", "1a", 0.7959, 0.384, 0.3355], ["Ti", "1a", 0.3795, 0.4188, 0.1114], ["Ti", "1a", 0.5932, 0.3743, 0.7583], ["O", "1a", 0.0279, 0.6013, 0.1293], ["O", "1a", 0.1264, 0.182, 0.3794], ["O", "1a", 0.2982, 0.6234, 0.6455], ["O", "1a", 0.3559, 0.1744, 0.9759], ["O", "1a", 0.4564, 0.6097, 0.3092], ["O", "1a", 0.5213, 0.1653, 0.5577], ["O", "1a", 0.6036, 0.6123, 0.8954], ["O", "1a", 0.6887, 0.1557, 0.2148], ["O", "1a", 0.849, 0.5925, 0.4911], ["O", "1a", 0.9465, 0.1945, 0.7496]], "relaxed_in": "r²SCAN+U (U = 1.7 eV on Mn and 1.4 eV on Ti)", "before_relaxation": {"source": "a calculated one from the Alexandria database", "space_group": "P1", "cell": {"a": 5.028, "b": 5.115, "c": 7.964, "alpha": 73.28, "beta": 72.73, "gamma": 82.45}, "sites": [["Li", "1a", 0, 0, 0], ["Mn", "1a", 0.1809, 0.393, 0.5347], ["Mn", "1a", 0.4866, 0.8889, 0.4309], ["Mn", "1a", 0.7923, 0.3821, 0.3352], ["Ti", "1a", 0.3748, 0.4133, 0.1104], ["Ti", "1a", 0.5927, 0.3786, 0.7583], ["O", "1a", 0.0285, 0.5975, 0.1271], ["O", "1a", 0.1292, 0.1817, 0.3785], ["O", "1a", 0.2978, 0.6244, 0.6448], ["O", "1a", 0.3575, 0.1763, 0.9725], ["O", "1a", 0.4528, 0.6082, 0.3077], ["O", "1a", 0.5213, 0.1653, 0.5569], ["O", "1a", 0.5965, 0.6101, 0.8977], ["O", "1a", 0.6865, 0.1535, 0.2136], ["O", "1a", 0.8425, 0.5919, 0.4904], ["O", "1a", 0.9417, 0.1997, 0.7504]]}}, "notes_on_the_results": {"notes": ["Through its 4 O, Li shares corners with 4 Mn and 5 Ti. Through its 6 O, Mn1 shares edges with 4 Mn and 3 Ti, and corners with 1 Li and 1 Mn (Mn–O–Mn 171°). Through its 6 O, Mn2 shares edges with 4 Mn and 2 Ti, and corners with 1 Li, 2 Mn (Mn–O–Mn 171 to 172°) and 2 Ti. Through its 6 O, Mn3 shares edges with 4 Mn and 3 Ti, and corners with 2 Li and 1 Mn (Mn–O–Mn 172°). Through its 6 O, Ti1 shares edges with 4 Mn and 1 Ti, and corners with 3 Li and 1 Mn. Through its 6 O, Ti2 shares edges with 4 Mn and 1 Ti, and corners with 2 Li and 1 Mn.", "The TiO₂ in the mixture lies 8 meV per atom below its usual form, which is in space group P4_2/mnm (COD 9001681).", "The magnetic order is undecided, since the lowest states are too close to rank with confidence.", "The gap depends on the order: in r²SCAN+U and on the same k-points, another state, with a net moment of 10.0 μB per formula unit, has a gap that is 0.25 eV narrower.", "Occupations of the d shells' natural orbitals, out of 1 for each spin, with U = 1.7 eV on Mn and 1.4 eV on Ti: Mn1, majority 0.99 × 3, 0.50, 0.48 and minority 0.33, 0.31, 0.16, 0.12 × 2; Mn2, majority 0.99 × 3, 0.96, 0.47 and minority 0.26, 0.13, 0.09, 0.07, 0.05; Mn3, majority 0.99 × 3, 0.51, 0.49 and minority 0.33, 0.31, 0.15, 0.12, 0.11; Ti1, 0.30, 0.28, 0.21, 0.17, 0.16 in both spins. Other sites are left out.", "The electrons with a U may settle in several states, and this is the lowest that a search found in this cell."]}, "run_times": {"relaxation_and_ground_state": ["The learned potential PET-OMat, first guess at the structure, which DFT may not use (16 atoms): 13 s on 4 vCPUs (AMD EPYC).", "r²SCAN+U single point, 36 runs (spin-polarised): from 8 s (32 atoms, 20 k-points, light settings) to 2.9 min (32 atoms, 120 k-points) on 16 vCPUs, summing to 19 min.", "r²SCAN+U single point, 9 runs (16 atoms, 40 k-points, spin-polarised, light settings): 31 to 42 s each on 4 vCPUs (Intel Xeon), summing to 5.5 min.", "r²SCAN+U search for the lowest filling of the orbitals, 2 runs (spin-polarised, light settings): 68 s (16 atoms, 18 k-points) and 79 s (32 atoms, 8 k-points) on 4 vCPUs (Intel Xeon).", "r²SCAN+U relaxation, 3 runs (spin-polarised, 7 steps): from 47 s (16 atoms, 72 k-points) to 78 s (32 atoms, 36 k-points) on 16 vCPUs (Intel Xeon), summing to 3.1 min.", "r²SCAN+U single point with band energies, 2 runs (32 atoms, 120 k-points, spin-polarised): 1.9 min (bands at 50 k-points) and 2.4 min (bands at 114 k-points) on 16 vCPUs (Intel Xeon).", "Together these used 7.6 vCPU-hours."]}}